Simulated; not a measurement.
{"formula": "TbPdGe", "space_group": "Imm2", "property": "Bader charges", "method": {"name": "r²SCAN, with Bader's analysis of the density", "program": "our DFT code", "known_error": "In our tests on ten compounds of lanthanides with 4f in the core, our DFT code's charge on the lanthanide was 0.03 to 0.08 e higher than VASP's, and no other element's differed by more."}, "notes": ["Sites are numbered by element in the order of the structure's list, and are given only where an element's atoms differ by 0.05 e or more.", "A Bader charge is not an oxidation state: in a salt it's usually smaller, and in an alloy it also counts how the atoms share the space.", "Our own script averages the atoms' charges, and gives any maximum of the density on a bond between two like atoms of a non-metal or metalloid to those atoms.", "Electrons between the atoms, as in an electride, count as an atom's unless the density has a maximum there.", "The remaining notes are on the crystal's structure and ground state.", "A real form can lie above another if it is made at high pressure or temperature. DFT can also misrank two forms, as r²SCAN puts rutile above anatase, and hcp Co above bcc.", "Tb is calculated as trivalent, with its 4f electrons held in the core, so their moment and levels are left out. Its PAW file is pslibrary's, regenerated with an added f projector that was set by agreement with VASP."], "caution": "The crystal's structure or ground state is in some doubt; see the notes after the results.", "values": {"mean_charges_e": {"Tb": 1.62, "Pd": -0.98, "Ge": -0.64}, "charges_of_unlike_sites_e": {"Tb1": 1.57, "Tb2": 1.62, "Tb3": 1.62, "Tb4": 1.64, "Ge1": -0.68, "Ge2": -0.65, "Ge3": -0.57}, "mean_basin_volumes_Å3": {"Tb": 16.7, "Pd": 21.6, "Ge": 20.2}}, "structure": {"cell": {"a": 4.387, "b": 21.106, "c": 7.586}, "sites": [["Tb", "2a", 0, 0, 0], ["Tb", "2b", 0, 0.5, 0.0808], ["Tb", "4d", 0, 0.1663, 0.0818], ["Tb", "4d", 0, 0.3325, 0.0082], ["Pd", "4d", 0, 0.0726, 0.3708], ["Pd", "4d", 0, 0.2343, 0.7146], ["Pd", "4d", 0, 0.3955, 0.3744], ["Ge", "4d", 0, 0.0926, 0.7033], ["Ge", "4d", 0, 0.2651, 0.3851], ["Ge", "4d", 0, 0.4357, 0.7023]], "relaxed_in": "r²SCAN", "starting_structure": "a calculated one from the Materials Project"}, "ground_state": {"method": "r²SCAN", "program": "our DFT code", "energy_above_hull_meV_per_atom": 6, "magnetic_order_without_4f_moments": "none"}, "notes_on_the_results": {"notes": ["The remaining notes are on the crystal's structure and ground state.", "The crystal lies 6 meV per atom above another structure of this formula, one built by analogy with a form of SmPdGe, in space group Pnma."]}, "run_times": {"this_property": ["Our DFT code, r²SCAN single point with Bader charges (18 atoms, 288 k-points): 55 s on 16 vCPUs (Intel Xeon)."]}}